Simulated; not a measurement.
{"formula": "Tl2HgUI6", "space_group": "P1", "property": "effective masses", "method": {"name": "r²SCAN+U without spin–orbit coupling or phonons, as the bare bands' conductivity masses, averaged over each edge's carriers at 300 K", "program": "The DFT code and BoltzTraP2 26.3.1"}, "notes": ["A carrier's mass is the harmonic mean over directions.", "The distance to the next band is the least at one k-point, among the states within 0.1 eV of the edge.", "A density-of-states mass is that of one band with both spins which would hold as many carriers.", "The moments are held in their order, which a real crystal may have lost at 300 K. Another order, even of nearly the same energy, can halve or double a heavy mass.", "Values are capped at 50 mₑ. A heavier mass is only rough, and the interpolation's noise can make it far too light.", "These masses can depend strongly on the U, and with the same U two codes differed by a quarter in one of our tests. Real carriers in such a crystal may hop as small polarons, which are left out.", "In reality an actinide's 5f bands are much changed by spin–orbit coupling and by correlation, which are left out, so the figures for any edge that is made of them are only a rough guide.", "Coordinates of k are in the reciprocal axes of the conventional cell.", "The remaining notes are on the crystal's structure and ground state.", "The ground state's moments on uranium are the spins alone, without the orbital moments that spin–orbit coupling brings. The real moments on uranium, and their order, may be quite different, or they may vanish.", "An order of f orbitals can distort a crystal far more here than it really does.", "In our tests on UO₂, CeO₂ and CeF₃, the gap in r²SCAN+U was about 1 to 3 eV too narrow (against the measured gaps in Chen and Kaltsoyannis, J. Phys. Chem. C 126, 11426, 2022; Lukens et al., Chemical Science, 2023; and Itoh et al., Journal of Luminescence, 2009).", "r²SCAN+U can choose the wrong magnetic order, or give one to a crystal that really has none."], "caution": "Some of these results are doubtful; see the notes after them.", "structure": {"cell": {"a": 8.037, "b": 8.235, "c": 8.804, "alpha": 70.86, "beta": 79.11, "gamma": 65.58}, "sites": [["Tl", "1a", 0, 0, 0], ["Tl", "1a", 0.3318, 0.577, 0.4301], ["Hg", "1a", 0.9293, 0.9186, 0.4333], ["U", "1a", 0.3499, 0.372, 0.9543], ["I", "1a", 0.0544, 0.5279, 0.1941], ["I", "1a", 0.0648, 0.4012, 0.7562], ["I", "1a", 0.3184, 0.762, 0.7474], ["I", "1a", 0.3865, 0.9781, 0.148], ["I", "1a", 0.631, 0.359, 0.1443], ["I", "1a", 0.6468, 0.2109, 0.7161]], "relaxed_in": "r²SCAN+U (U = 1 eV on uranium)", "starting_structure": "a calculated one from the Alexandria database"}, "values": {"electron_mass_mₑ": "over 50", "electron_masses_by_direction_mₑ": {"at 17° from [1−11]": 49, "at 11° from [011]": "over 50", "at 14° from [10−1]": "over 50"}, "electron_density_of_states_mass_mₑ": 12, "effective_density_of_conduction_states_at_300_K_per_cm3": 1.1e+21, "conduction_bottom_at": "zone-boundary point k = (0, 0.5, 0.5)", "distance_to_the_next_conduction_band_of_its_spin_eV": 0.27, "distance_to_the_conduction_bottom_of_the_other_spin_eV": 1.11, "hole_mass_mₑ": 4.4, "hole_masses_by_direction_mₑ": {"at 17° from [1−11]": 2.6, "at 14° from [011]": 5.5, "at 10° from [10−1]": 8.4}, "hole_density_of_states_mass_mₑ": 4.4, "effective_density_of_valence_states_at_300_K_per_cm3": 2.3e+20, "valence_top_at": "near k = (0.33, 0, 0.17)", "distance_to_the_next_valence_band_of_its_spin_eV": 0.02, "distance_to_the_valence_top_of_the_other_spin_eV": 0.09}, "ground_state": {"method": "r²SCAN+U", "program": "dft", "energy_above_hull_meV_per_atom": 75, "magnetic_order": "ferromagnetic", "kind_of_order_is_decided_in_this_method": false}, "notes_on_the_results": {"notes": ["Electrons, whose edge lies at the zone-boundary point k = (0, 0.5, 0.5): 48.6 mₑ at 17° from [1−11], 74 at 11° from [011] and 260 at 14° from [10−1], with a harmonic mean of 79. Their density-of-states mass, that of one band with both spins which would hold as many carriers as all their valleys do, is 12.5 mₑ. At the edge's own wavevector, the next band of its spin lies 0.30 eV higher. Among the states within 0.1 eV of the edge, that vertical distance falls to about 0.27 eV. The other spin's edge lies about 1.11 eV higher.", "HSE06 puts the conduction bottom at zone-boundary point k = (0.5, 0, 0), so the electrons' masses may differ from these.", "HSE06 puts the valence top at zone-boundary point k = (0, 0, 0.5), so the holes' masses may differ from these.", "The gap of these bands, 1.37 eV, is well under HSE06's, 2.30, so their edges may be other states than the real ones, or have other shapes.", "The remaining notes are on the crystal's structure and ground state.", "The crystal's relaxation moved far from the starting structure.", "The crystal's relaxation began in space group R3 with 10 atoms in the primitive cell, and didn't keep that symmetry.", "The magnetic order is undecided, since the lowest states are too close to rank with confidence. The spins lie 8.0 Å or more apart and hardly couple, so they would be paramagnetic at all but the lowest temperatures."], "on_the_method": {"known_error": "We have no test on magnets or on bands as narrow as its electrons' and holes', whose masses depend strongly on the functional and the U, and whose real carriers often hop as small polarons."}}, "run_times": {"this_property": ["r²SCAN+U single point with band energies, 6 runs (10 atoms, 96 k-points, spin-polarised): from 2.7 min (bands at 1 k-point) to 8.1 min (bands at 303 k-points) on 16 vCPUs (Intel Xeon), summing to 36 min.", "BoltzTraP2, band interpolation and Boltzmann transport (10 atoms, 12 bands, 590 irreducible k-points): 9 s on 4 vCPUs (Intel Xeon).", "Together these used 9.5 vCPU-hours."]}}